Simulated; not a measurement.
{"formula": "Rb2AuTaSe4", "space_group": "Fddd", "property": "Mössbauer parameters", "of": {"nucleus": "197Au"}, "method": {"name": "r²SCAN+rVV10", "program": "dft", "known_error": "Those of linear gold(I) were 11 to 38% too small, and those of square-planar gold(III) up to 1.9 mm/s off, most of all where the measured one is near zero."}, "notes": ["Spin–orbit coupling is left out, which can move the gradients at and beside Au and Ta. In our tests it moved some heavy elements' by next to nothing, and Bi's in Bi₂Se₃ by over half.", "The remaining notes are on the crystal's structure and ground state.", "The gap in r²SCAN+rVV10 is typically 20 to 30% too narrow, by our tests."], "values": {"sites": {"Au": {"isomer_shift_mm_per_s": null, "quadrupole_splitting_mm_per_s": -1.4, "Vzz_1e21_V_per_m2": -13.2, "asymmetry": 0.13, "Vzz_axis": "along a"}}}, "structure": {"origin_choice": 2, "cell": {"a": 5.951, "b": 13.871, "c": 24.196}, "sites": [["Rb", "16g", 0.125, 0.125, 0.4427], ["Au", "8a", 0.125, 0.125, 0.125], ["Ta", "8b", 0.125, 0.125, 0.625], ["Se", "32h", 0.0977, 0.2713, 0.934]], "relaxed_in": "r²SCAN+rVV10", "starting_structure": "a guess, made by putting other elements into another crystal's structure, and relaxing or resizing it with learned potentials"}, "ground_state": {"method": "r²SCAN+rVV10", "program": "dft", "energy_above_hull_meV_per_atom": 3, "magnetic_order": "none"}, "notes_on_the_results": {"notes": ["The parameters are for atoms at rest. Velocities are for the γ ray of 77.3 keV. The splitting has the sign of eQVzz, for the ground level's tabulated quadrupole moment Q of +547 mb (Stone, IAEA, INDC(NDS)-0833, 2021).", "At Au the isomer shift comes out as −1.24 mm/s.", "By Löwdin's projections in the DFT code, Au's d orbitals hold 9.71 electrons, and dxy + dx²−y² − (dxz + dyz)/2 − dz² is +0.06, with z along the axis of Vzz. These counts move charge from anions to cations, so they compare only between sites with like neighbours, and to about 0.03 electron. A positive imbalance makes Vzz more positive, but uneven p orbitals, which aren't counted, often outweigh it.", "The isomer shift is against a source in Pt, from the density at the nucleus by a straight line that is fitted to the measured shifts of 12 sites. It misses those by nearly a fifth of their range, so the shift isn't given as a value."]}, "run_times": {"this_property": ["r²SCAN+rVV10 single point with electric field gradients (16 atoms, 80 k-points): 48 s on 4 vCPUs (Intel Xeon).", "r²SCAN+rVV10 single point (16 atoms, 80 k-points): 28 s on 16 vCPUs (Intel Xeon).", "Together these used 11 vCPU-minutes."]}}